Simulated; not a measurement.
{"formula": "YbAg3Cl6", "space_group": "P-1", "property": "magnetic ordering temperature, exchange couplings and magnons", "method": {"name": "r²SCAN+rVV10 fit to collinear orders' energies, with a classical Monte Carlo", "program": "The DFT code and UppASD 6.0.2", "known_error": "Our tests had too few crystals with such spins to give its error."}, "notes": ["The couplings are from the energies of collinear orders, with the relaxed crystal held. 18 runs were made, in cells of up to 40 atoms. The k-meshes have 24 to 60 points.", "The Curie–Weiss temperature is much rougher than an ordering temperature, and can have the wrong sign where couplings compete.", "With the same couplings, quantum spins S would have mean-field and Curie–Weiss temperatures (S + 1)/S times as large as these classical ones.", "The remaining notes are on the crystal's structure and ground state.", "r²SCAN binds trivalent Yb too weakly, by about 0.6 eV for each Yb atom beyond its usual error, and divalent YbCl₂ by 0.4, in our tests against measurement. It also puts Yb's filled 4f levels too high, which narrows the gap of a compound of divalent Yb or closes it.", "Beside the open 4f shell of trivalent Ce, Eu or Yb, the gap in r²SCAN+rVV10 usually opens at the 4f levels, and was 4 to 8 times too narrow in our tests on five oxides.", "r²SCAN+rVV10 can choose the wrong magnetic order, or give one to a crystal that really has none."], "caution": "Some of these results are doubtful; see the notes after them.", "structure": {"cell": {"a": 6.782, "b": 6.743, "c": 7.159, "alpha": 63.16, "beta": 90.77, "gamma": 60.27}, "sites": [["Ag", "1a", 0, 0, 0], ["Ag", "2i", 0.307, 0.3907, 0.9162], ["Yb", "1f", 0.5, 0, 0.5], ["Cl", "2i", 0.1104, 0.149, 0.2487], ["Cl", "2i", 0.2609, 0.1369, 0.7524], ["Cl", "2i", 0.3973, 0.4857, 0.2472]], "relaxed_in": "r²SCAN+rVV10", "starting_structure": "a calculated one from the Alexandria database"}, "values": {"neel_temperature_K": null}, "ground_state": {"method": "r²SCAN+rVV10", "program": "dft", "energy_above_hull_meV_per_atom": 4, "magnetic_order": "antiferromagnetic"}, "notes_on_the_results": {"notes": ["Because of the f moments of Yb, none of the figures below is given as a value.", "They are fitted to E = −Σ J e·e over pairs of unit vectors, so a positive J favours parallel spins. There are 6 couplings, out to 7.3 Å, which take in those of longer bonds. Of the couplings, 3 are too small to tell from none, and taken as none. The fit misses the energies by 0.18 meV per spin, where those energies span 3.2 meV per spin. So large a misfit could hide weak couplings that matter, so the results are rough. The spins are Yb 1.0 μB, by the orders' net moments. Spin–orbit coupling is left out, and the functional describes the f moments of Yb badly, so what follows may be far from the truth.", "The chief couplings in meV, each with the first atom's number of such neighbours and how their spins lie: Yb–Yb −1.14 (2 at 6.74 Å, opposed), −0.23 (2 at 6.79 Å, opposed), +0.35 (2 at 7.16 Å, parallel).", "All of one atom's couplings add up to: Yb +3.44 meV. In such a sum each counts as positive where it favours this order. In the model, parallel spins lie 2.7 meV per spin above this order, with the structure held.", "In the model this order is stable against every small turn, so no spiral, canting or other order lies lower.", "In a classical Monte Carlo (UppASD) it orders at 8.3 K, against 13 K in mean field. The Curie–Weiss temperature is −7.9 K for these classical spins.", "Magnons, by UppASD's linear spin-wave theory without anisotropy: their band is 8.3 meV wide, and long waves travel at 5.5 km/s in the fastest direction and 1.8 in the slowest."]}, "run_times": {"this_property": ["r²SCAN+rVV10 single point, 18 runs (spin-polarised): from 12 s (20 atoms, 36 k-points) to 73 s (20 atoms, 48 k-points) on 16 vCPUs, summing to 11 min.", "UppASD, classical Heisenberg Monte Carlo temperature scan with the model's ground state and spin waves (2 spins and 6 couplings per cell, supercells of some thousands of spins): 20 s on 16 vCPUs (AMD EPYC).", "Together these used 3.1 vCPU-hours."]}}